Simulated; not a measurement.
{"formula": "Ti2Te3", "space_group": "C2/m", "property": "magnetic ground state among collinear orders", "method": {"name": "r²SCAN", "program": "dft", "known_error": "On metals with no moment on V to Ni or in an f shell in our tests, it told rightly whether a magnet has a net moment or is an antiferromagnet in 4 of 7, gave moments to 7 of 18 that have no magnetic order, and made weak magnets' moments several times too large. Its competing phases and elements may have used any of our builds. Put on one zero, their energies agreed within 0.13 meV per atom in nine of ten, but about one magnetic run in fifty ended in another state."}, "notes": ["The moments are spins alone, and a site's is that within a sphere whose radius is about 0.4 of its atom's shortest bond.", "A label such as Ti1 counts that element's sites, in the structure's order.", "The values with spin–orbit coupling rest on a further run, with no atom moved and the spins started along c. All the others leave it out.", "The polarisation is averaged over about 0.1 eV.", "r²SCAN can give a metal moments that are too large, or that the real one lacks, and can choose the wrong order."], "caution": "Some of these results are doubtful; see the notes after them.", "values": {"magnetic_order": "ferromagnetic", "kind_of_order_is_decided_in_this_method": true, "net_moment_μB_per_formula_unit": 1.98, "magnetisation_T": 0.18, "site_moments_μB": {"Ti1": 0.9, "Ti2": 0.93, "Te1": -0.08, "Te2": -0.08, "Te3": -0.09}, "spin_polarisation_at_fermi_level_percent": 84, "with_spin_orbit": {"sizes_of_spin_moments_μB": {"Ti": 0.91}, "net_spin_moment_μB_per_formula_unit": 1.98}, "without_it_on_the_same_k_points": {"sizes_of_spin_moments_μB": {"Ti": 0.91}, "net_spin_moment_μB_per_formula_unit": 1.95}, "list_of_orders": [{"order": "parallel spins", "energy_meV_per_magnetic_atom": 0}, {"order": "spins opposed in all of the Ti1–Ti2 pairs at 3.46 Å, none of the Ti1–Ti1 pairs at 3.50 Å, all of the Ti1–Ti2 pairs at 5.21 Å, none at 5.29 Å and none at 5.35 Å", "energy_meV_per_magnetic_atom": 17.2}, {"order": "spins opposed in none of the Ti1–Ti2 pairs at 3.46 Å, none of the Ti1–Ti1 pairs at 3.50 Å, none of the Ti1–Ti2 pairs at 5.21 Å, all at 5.29 Å and all at 5.35 Å", "energy_meV_per_magnetic_atom": 22}]}, "structure": {"cell": {"a": 14.69, "b": 3.898, "c": 10.679, "beta": 122.88}, "sites": [["Ti", "4i", 0.1457, 0, 0.3588], ["Ti", "4i", 0.2518, 0, 0.1381], ["Te", "4i", 0.1019, 0, 0.8307], ["Te", "4i", 0.3641, 0, 0.4646], ["Te", "4i", 0.3797, 0, 0.8453]], "relaxed_in": "r²SCAN", "starting_structure": "a calculated one from the Alexandria database"}, "ground_state": {"method": "r²SCAN", "program": "dft", "energy_above_hull_meV_per_atom": 24}, "notes_on_the_results": {"notes": ["By their coarse meshes of k-points, the list's energies can be several meV off.", "Another structure of this formula, one built by analogy with a form of Ti₂Se₃, in space group P-31c, lies 18 meV per atom below the crystal.", "This is the lowest state found from 26 collinear starts. The list's distances and energies, per Ti, are from rougher runs with fewer k-points, on the structure relaxed from parallel spins. With the two compared states relaxed and with the full k-points, the best other state lies 13.4 meV per Ti higher. The list leaves out further states, from +27 up."]}}